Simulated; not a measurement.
{"formula": "NiCuZn6", "space_group": "I4/mmm", "property": "electric field gradients and quadrupole couplings", "method": {"name": "r²SCAN", "program": "our DFT code", "known_error": "In our tests on 74 crystals, 83 quadrupole couplings of various elements lay typically 10% from the measured ones, and within 25% four times in five, though small ones can be far off."}, "notes": ["The gradients are for atoms at rest. Vzz is the tensor's principal value of largest size. A coupling is the size of eQVzz/h, for the isotope's tabulated quadrupole moment Q (Stone, IAEA, INDC(NDS)-0833, 2021). A site's number counts its element's sites in the structure's order.", "The gradient at Ni is less sure than the known error says. In our repeats of gradients over 0.3 × 10²¹ V/m² that passed our other checks, our DFT code's and VASP's sizes differed by over a quarter at 17 of 48 sites of Ni and 12 of 44 of Ir, against 4% of all others."], "caution": "Some of these results are doubtful; see the notes after them.", "structure": {"cell": {"a": 4.16, "c": 12.006}, "sites": [["Ni", "2a", 0, 0, 0], ["Cu", "2b", 0, 0, 0.5], ["Zn", "4e", 0, 0, 0.2448], ["Zn", "8g", 0, 0.5, 0.1153]], "relaxed_in": "r²SCAN", "starting_structure": "a calculated one from the Alexandria database"}, "values": {"sites": {"Ni": {"Vzz_1e21_V_per_m2": 1.24, "asymmetry": 0.0, "isotope": "61Ni", "quadrupole_coupling_size_MHz": 4.86, "highest_NQR_line_MHz": 2.43}, "Cu": {"Vzz_1e21_V_per_m2": 2.39, "asymmetry": 0.0, "Vzz_axis": "along c", "isotope": "63Cu", "quadrupole_coupling_size_MHz": 12.7, "highest_NQR_line_MHz": 6.37}, "Zn1": {"Vzz_1e21_V_per_m2": -1.14, "asymmetry": 0.0, "isotope": "67Zn", "quadrupole_coupling_size_MHz": 3.36, "highest_NQR_line_MHz": 1.01}, "Zn2": {"Vzz_1e21_V_per_m2": -1.62, "asymmetry": 0.39, "isotope": "67Zn", "quadrupole_coupling_size_MHz": 4.77, "highest_NQR_line_MHz": 1.39}}}, "ground_state": {"method": "r²SCAN", "program": "our DFT code", "energy_above_hull_meV_per_atom": 69, "magnetic_order": "none"}, "notes_on_the_results": {"notes": ["By Löwdin's projections, Cu's d orbitals hold 9.83 electrons, and dxy + dx²−y² − (dxz + dyz)/2 − dz² is −0.01, with z along the axis of Vzz. These counts move charge from anions to cations, so they compare only between sites with like neighbours, and to about 0.03 electron. A positive imbalance makes Vzz more positive, but uneven p orbitals, which aren't counted, often outweigh it.", "At Ni, Zn1 and Zn2, a coarser mesh of k-points may change the gradient by up to a quarter, or by 0.04 × 10²¹ V/m² where it is small."]}, "run_times": {"this_property": ["Our DFT code, r²SCAN single point with electric field gradients (8 atoms, 4,000 k-points): 17 s on 16 vCPUs (AMD EPYC).", "Our DFT code, r²SCAN single point with electric field gradients (8 atoms, 1,944 k-points): 36 s on 4 vCPUs (AMD EPYC).", "Our DFT code, r²SCAN single point (8 atoms, 800 k-points): 25 s on 4 vCPUs (AMD EPYC).", "Together these used 8.6 vCPU-minutes."]}}